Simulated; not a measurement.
{"property": "adsorption energy", "adsorbate": "F", "adsorbate_name": "fluorine atom", "adsorbate_formula": "F", "surface": "a free monolayer of WSe₂", "series": ["Adsorption of single atoms on a free monolayer of WSe₂, changing the element", "Adsorption of the radicals CH3, NH2, OH and F on a free monolayer of WSe₂, changing the element", "Adsorption of F on layered materials, changing the material"], "definition": "The energy of the slab with one adsorbate, less those of the relaxed clean slab and the free adsorbate, so that a negative one means binding. It has no zero-point, thermal or spin–orbit term.", "method": "Plane-wave PAW DFT, with a dipole correction and Gaussian smearing of 0.01 eV, extrapolated to none. r²SCAN+rVV10 relaxed the slabs at a cutoff of 570 eV with a shifted 2×2 mesh. rev-vdW-DF2, RPBE-D3, HSE06-D3 and ωB97M-V are self-consistent single points on those structures, at 510 eV (570 for ωB97M-V). D3 is the dftd3 library's, with zero damping for RPBE and Becke–Johnson damping for HSE06. The free adsorbate is in a box, at Γ. The DFT code's cutoffs are the middle of a smooth edge, and its single points have its search for lower electronic states. Its runs with the adsorbate are spin-polarised, with the total moment held.", "slab": "The sheet has the bulk crystal's lattice, and one atom is held so that it can't drift. Its cell has 32 Se and 16 W, and one adsorbate on one side, which is 0.66 per nm².", "search": "The learned potential PET-MAD with D3 proposed poses from 64 starts and 8 further moves. DFT took a few steps in 5 trials, and went on to relax 2. The search didn't look for reactions with the surface or for sites beneath it, which may lie lower. Starts were put in contact, so a barrier may lie between the gas and a structure here.", "known_errors": "Against 9 measured energies of hydrocarbons, N₂ and CO on graphite or graphene, r²SCAN+rVV10 passed our check. It missed them by 0.01 eV on average (3% of their mean), and changes between like cases by 0.02 eV (7%). The other methods' errors in the energies were 6% in rev-vdW-DF2 and 6% in RPBE-D3. None of those adsorbates had F, so this case counts as unchecked. In 76 adsorptions of molecules on silicon and, less often, its oxide and nitride, mostly weak ones, the mean differences from our values corrected to CCSD(T) were 8% (0.05 eV) for r²SCAN+rVV10, 10% for rev-vdW-DF2, 12% for ωB97M-V, 15% for RPBE-D3 and 17% for HSE06-D3. In 70 random cases, two searches that were at least as thorough as this one differed by over 0.05 eV in five (by up to 1.2 eV, or about 50%), and in a sixth only one of them found a minimum with the molecule whole. So a lower structure is missed in a few per cent or more. In 25 cases, 1.3 to 2 times the area moved the energy by 0.02 eV on average (1%), and 0.19 at most. In 27 cases on nine crystalline faces, a slab half as thick again moved it by 0.01 eV on average (1%) and 0.08 at most, but on rutile TiO₂(110) the thickness moved it by up to 0.3 eV (12%).", "adsorption_energy_eV": {"r²SCAN+rVV10": -1.52, "rev-vdW-DF2": -1.89, "RPBE-D3": -1.63, "HSE06-D3": -1.27, "ωB97M-V": -1.15}, "the_same_from_half_of_F2_eV": {"r²SCAN+rVV10": -0.66, "rev-vdW-DF2": -0.71, "RPBE-D3": -0.65, "HSE06-D3": -0.49, "ωB97M-V": -0.33}, "in_r²SCAN+rVV10": {"geometry": {"about": "A bond here is a distance within 0.4 Å of the sum of two covalent radii, or 0.3 Å with H.", "binding": "It is bonded to 1 Se of the surface.", "bonds_to_the_surface": {"adsorbate F to surface Se (which had bonds to 3 W)": {"ang": [2.01], "bond_index_ICOBI": [0.39]}}, "height_of_its_lowest_F_over_the_outermost_Se_ang": 1.74, "largest_move_in_the_slab_but_for_H_ang": {"Se": 0.04}, "shortest_distance_to_its_periodic_images_ang": 13.2}, "parts_of_the_energy_eV": {"straining_the_slab": 0.03, "joining_the_two_in_those_shapes": -1.55}, "rVV10's_term_within_the_whole_eV": -0.07, "bader_charges_e": {"net_on_the_adsorbate's_atoms": -0.58, "at_its_closest_bonds_before_and_after": {"surface Se (which had bonds to 3 W)": [-0.59, -0.18]}}, "shift_of_the_vacuum_level_on_adsorption_eV": 0.37, "moments_muB": {"free_adsorbate": 1.0, "clean_slab": 0.0, "slab_with_the_adsorbate": 1.0, "of_which_on_the_adsorbate_by_hirshfeld": 0.29, "largest_on_an_atom_of_the_slab": {"W": 0.25}}, "vibrations": {"about": "Harmonic and unscaled. The slab is fixed but for atoms bonded to the adsorbate (unless 6.5 or more times as heavy as their partner), so some modes are partly the slab's. The zero-point change is with all of it fixed. The adsorbed list has only modes with over 12% of their kinetic energy on the adsorbate. Modes against the surface are rough, and those under 100 cm⁻¹ aren't listed.", "adsorbed_per_cm": [322], "change_of_zero_point_energy_on_adsorption_eV": 0.03}, "structure": {"about": "In Å, from the slab's nearest atom, with z along the outward normal.", "cell_ang": [[13.2, 0.0, 0.0], [-6.6, 11.431, 0.0], [0.0, 0.0, 20.0]], "adsorbate": ["F -0.01 0.98 1.76"], "nearest_atoms_of_the_slab": ["Se 0.00 0.00 0.00", "Se -1.66 2.84 0.02", "Se 1.66 2.84 0.02", "W -1.65 0.93 -1.64", "W 1.65 0.93 -1.64", "Se -3.30 -0.04 0.02", "Se 3.30 -0.04 0.02", "W 0.00 3.78 -1.65", "W 0.00 -1.96 -1.66", "Se -1.65 -2.90 0.01"]}}, "orbital_levels_from_the_vacuum_eV": {"about": "A thin slab's edges differ from a thick crystal's, and may be those of either face. An empty level within 1.2 eV of the vacuum is left out.", "r²SCAN+rVV10": {"clean_slab_over_the_whole_zone": {"highest_filled": -5.35, "lowest_empty": -3.65}, "free_adsorbate": {"highest_filled": -10.74, "lowest_empty": -8.07}, "clean_slab_on_the_mesh": {"highest_filled": -5.4, "lowest_empty": -3.58}, "with_the_adsorbate_on_the_mesh": {"highest_filled": -5.76, "lowest_empty": -5.21, "shares_of_those_on_the_adsorbate": [0.01, 0.24]}}, "HSE06": {"clean_slab_over_the_whole_zone": {"highest_filled": -5.48, "lowest_empty": -3.44}, "free_adsorbate": {"highest_filled": -12.13, "lowest_empty": -7.11}, "clean_slab_on_the_mesh": {"highest_filled": -5.54, "lowest_empty": -3.36}, "with_the_adsorbate_on_the_mesh": {"highest_filled": -5.9, "lowest_empty": -4.94, "shares_of_those_on_the_adsorbate": [0.0, 0.24]}}}, "runs_below": "They are those on the slab with its adsorbate, and any that ran out of memory. The references' had like inputs, and are left out with their warnings. The first steps were stopped after six on purpose, which the DFT code can call a failure.", "run_times": ["search for poses with the learned potential PET-MAD-S 1.6.0 and D3 (49 atoms): 233 s on 16 vCPUs (AMD EPYC).", "r²SCAN+rVV10 first steps from several poses in the DFT code, 2 runs (49 atoms): 284 to 1,385 s each on 8 vCPUs (AMD EPYC).", "r²SCAN+rVV10 relaxation (49 atoms): 246 s on 8 vCPUs (AMD EPYC).", "run in the DFT code that needed more memory: 385 s on 8 vCPUs (AMD EPYC).", "r²SCAN+rVV10 forces at displaced structures, for vibrations, in the DFT code (49 atoms): 771 s on 16 vCPUs (AMD EPYC).", "r²SCAN+rVV10 single point (49 atoms): 1,041 s on 8 vCPUs (AMD EPYC).", "rev-vdW-DF2 and RPBE single points (49 atoms): 789 s on 8 vCPUs (AMD EPYC).", "HSE06 single point (49 atoms): 55 s on one H200.", "ωB97M-V single point (49 atoms): 186 s on one H200."]}